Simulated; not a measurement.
{"formula": "Li2O", "space_group": "Pnma", "property": "shifts of the vibrations at Γ with pressure", "method": {"name": "harmonic modes at Γ, from force constants by perturbation theory in r²SCAN, in cells with 2% less and more volume, with the shape and atoms relaxed", "program": "The DFT code, with our own scripts for the modes and their slopes", "known_error": "In our tests on 14 insulators without moments, half of 62 measured slopes, all under 10 cm⁻¹ per GPa, were met within 0.4, and nine in ten within 1.1."}, "notes": ["A Grüneisen parameter is −d ln ν/d ln V, and a slope is that times the frequency over the bulk modulus, both at zero pressure and 0 K.", "In our tests, two codes' Grüneisen parameters differed by up to 0.15 for lines above 170 cm⁻¹, and mostly by up to 0.4 for those from 90 to 150, and none under 90 was compared. For a line near 90 cm⁻¹ that pressure softens fast, they were −5.9 and −4.4.", "Polar modes are taken at their transverse frequencies.", "The remaining notes are on the crystal's structure and ground state.", "The gap in r²SCAN is typically 20 to 30% too narrow, by our tests."], "values": {"highest_mode_slope_cm-1_per_GPa": 6.8, "highest_mode_gruneisen_parameter": 0.8, "least_gruneisen_parameter_of_modes_from_50_cm-1": 0.21, "modes": [{"frequency_cm-1": 159, "symmetry": "Au", "allowed_in": "neither Raman nor infrared", "gruneisen_parameter": 2.0, "slope_cm-1_per_GPa": 4.0, "kinetic_energy_and_motion": "O 59%, Li 41%"}, {"frequency_cm-1": 189, "symmetry": "B3u", "allowed_in": "infrared", "gruneisen_parameter": 2.32, "slope_cm-1_per_GPa": 5.5, "kinetic_energy_and_motion": "Li 76%, O 24%"}, {"frequency_cm-1": 205, "symmetry": "B1u", "allowed_in": "infrared", "gruneisen_parameter": 3.15, "slope_cm-1_per_GPa": 8.1, "kinetic_energy_and_motion": "Li 75%, O 25%"}, {"frequency_cm-1": 206, "symmetry": "Ag", "allowed_in": "Raman", "gruneisen_parameter": 2.43, "slope_cm-1_per_GPa": 6.3, "kinetic_energy_and_motion": "Li 58%, O 42%"}, {"frequency_cm-1": 259, "symmetry": "B3g", "allowed_in": "Raman", "gruneisen_parameter": 0.78, "slope_cm-1_per_GPa": 2.5, "kinetic_energy_and_motion": "O 90%"}, {"frequency_cm-1": 263, "symmetry": "B1g", "allowed_in": "Raman", "gruneisen_parameter": 0.31, "slope_cm-1_per_GPa": 1.0, "kinetic_energy_and_motion": "Li 55%, O 45%"}, {"frequency_cm-1": 295, "symmetry": "B2u", "allowed_in": "infrared", "gruneisen_parameter": 1.32, "slope_cm-1_per_GPa": 4.9, "kinetic_energy_and_motion": "Li 67%, O 33%; stretches Li–O"}, {"frequency_cm-1": 308, "symmetry": "Au", "allowed_in": "neither Raman nor infrared", "gruneisen_parameter": 0.73, "slope_cm-1_per_GPa": 2.8, "kinetic_energy_and_motion": "Li 73%, O 27%"}, {"frequency_cm-1": 316, "symmetry": "B2g", "allowed_in": "Raman", "gruneisen_parameter": 1.61, "slope_cm-1_per_GPa": 6.3, "kinetic_energy_and_motion": "Li 95%"}, {"frequency_cm-1": 361, "symmetry": "Ag", "allowed_in": "Raman", "gruneisen_parameter": 0.71, "slope_cm-1_per_GPa": 3.2, "kinetic_energy_and_motion": "O 57%, Li 43%"}, {"frequency_cm-1": 376, "symmetry": "B1u", "allowed_in": "infrared", "gruneisen_parameter": 1.3, "slope_cm-1_per_GPa": 6.1, "kinetic_energy_and_motion": "O 75%, Li 25%"}, {"frequency_cm-1": 380, "symmetry": "B3g", "allowed_in": "Raman", "gruneisen_parameter": 0.21, "slope_cm-1_per_GPa": 1.0, "kinetic_energy_and_motion": "Li 96%"}, {"frequency_cm-1": 382, "symmetry": "B1g", "allowed_in": "Raman", "gruneisen_parameter": 0.95, "slope_cm-1_per_GPa": 4.5, "kinetic_energy_and_motion": "O 55%, Li 45%"}, {"frequency_cm-1": 388, "symmetry": "Ag", "allowed_in": "Raman", "gruneisen_parameter": 0.5, "slope_cm-1_per_GPa": 2.4, "kinetic_energy_and_motion": "Li 80%, O 20%"}, {"frequency_cm-1": 397, "symmetry": "B3u", "allowed_in": "infrared", "gruneisen_parameter": 1.07, "slope_cm-1_per_GPa": 5.3, "kinetic_energy_and_motion": "Li 76%, O 24%; stretches Li–O"}, {"frequency_cm-1": 405, "symmetry": "Ag", "allowed_in": "Raman", "gruneisen_parameter": 0.71, "slope_cm-1_per_GPa": 3.6, "kinetic_energy_and_motion": "O 66%, Li 34%"}, {"frequency_cm-1": 419, "symmetry": "B2g", "allowed_in": "Raman", "gruneisen_parameter": 1.21, "slope_cm-1_per_GPa": 6.3, "kinetic_energy_and_motion": "O 66%, Li 34%"}, {"frequency_cm-1": 436, "symmetry": "B3u", "allowed_in": "infrared", "gruneisen_parameter": 2.27, "slope_cm-1_per_GPa": 12.4, "kinetic_energy_and_motion": "O 52%, Li 48%; stretches Li–O"}, {"frequency_cm-1": 441, "symmetry": "B1u", "allowed_in": "infrared", "gruneisen_parameter": 1.24, "slope_cm-1_per_GPa": 6.8, "kinetic_energy_and_motion": "Li 60%, O 40%; stretches Li–O"}, {"frequency_cm-1": 453, "symmetry": "B2g", "allowed_in": "Raman", "gruneisen_parameter": 1.02, "slope_cm-1_per_GPa": 5.8, "kinetic_energy_and_motion": "O 77%, Li 23%"}, {"frequency_cm-1": 501, "symmetry": "Au", "allowed_in": "neither Raman nor infrared", "gruneisen_parameter": 1.71, "slope_cm-1_per_GPa": 10.7, "kinetic_energy_and_motion": "Li 86%; stretches Li–O"}, {"frequency_cm-1": 514, "symmetry": "B3u", "allowed_in": "infrared", "gruneisen_parameter": 0.49, "slope_cm-1_per_GPa": 3.1, "kinetic_energy_and_motion": "Li 75%, O 25%"}, {"frequency_cm-1": 533, "symmetry": "B2u", "allowed_in": "infrared", "gruneisen_parameter": 1.52, "slope_cm-1_per_GPa": 10.1, "kinetic_energy_and_motion": "Li 86%; stretches Li–O"}, {"frequency_cm-1": 543, "symmetry": "Ag", "allowed_in": "Raman", "gruneisen_parameter": 1.73, "slope_cm-1_per_GPa": 11.7, "kinetic_energy_and_motion": "Li 88%; stretches Li–O"}, {"frequency_cm-1": 565, "symmetry": "B2g", "allowed_in": "Raman", "gruneisen_parameter": 0.68, "slope_cm-1_per_GPa": 4.8, "kinetic_energy_and_motion": "Li 73%, O 27%"}, {"frequency_cm-1": 571, "symmetry": "B3g", "allowed_in": "Raman", "gruneisen_parameter": 1.38, "slope_cm-1_per_GPa": 9.8, "kinetic_energy_and_motion": "Li 94%; stretches Li–O"}, {"frequency_cm-1": 581, "symmetry": "B2g", "allowed_in": "Raman", "gruneisen_parameter": 0.77, "slope_cm-1_per_GPa": 5.6, "kinetic_energy_and_motion": "Li 84%, O 16%"}, {"frequency_cm-1": 586, "symmetry": "B1u", "allowed_in": "infrared", "gruneisen_parameter": 1.43, "slope_cm-1_per_GPa": 10.5, "kinetic_energy_and_motion": "Li 94%; stretches Li–O"}, {"frequency_cm-1": 605, "symmetry": "B1g", "allowed_in": "Raman", "gruneisen_parameter": 1.12, "slope_cm-1_per_GPa": 8.5, "kinetic_energy_and_motion": "Li 100%"}, {"frequency_cm-1": 622, "symmetry": "Ag", "allowed_in": "Raman", "gruneisen_parameter": 0.81, "slope_cm-1_per_GPa": 6.3, "kinetic_energy_and_motion": "Li 97%"}, {"frequency_cm-1": 665, "symmetry": "B2g", "allowed_in": "Raman", "gruneisen_parameter": 1.06, "slope_cm-1_per_GPa": 8.8, "kinetic_energy_and_motion": "Li 90%"}, {"frequency_cm-1": 672, "symmetry": "B1u", "allowed_in": "infrared", "gruneisen_parameter": 0.53, "slope_cm-1_per_GPa": 4.5, "kinetic_energy_and_motion": "Li 99%"}, {"frequency_cm-1": 687, "symmetry": "B3u", "allowed_in": "infrared", "gruneisen_parameter": 0.8, "slope_cm-1_per_GPa": 6.8, "kinetic_energy_and_motion": "Li 79%, O 21%"}], "bulk_modulus_GPa": 80, "percent_change_of_axes_for_1_percent_of_volume": {"a": 0.26, "b": 0.37, "c": 0.37}}, "measured": ["Measured: bulk modulus 188 GPa (anti-cottunite)."], "structure": {"cell": {"a": 5.054, "b": 3.089, "c": 5.813}, "sites": [["Li", "4c", 0.011, 0.25, 0.159], ["Li", "4c", 0.141, 0.25, 0.5799], ["O", "4c", 0.2541, 0.25, 0.9005]], "relaxed_in": "r²SCAN", "starting_structure": "a calculated one from the Materials Cloud three-dimensional crystals database, as copied in the data set Massive Atomic Diversity"}, "ground_state": {"method": "r²SCAN", "program": "dft", "energy_above_hull_meV_per_atom": 89, "magnetic_order": "none"}, "notes_on_the_results": {"notes": ["A separate calculation of its harmonic spectrum, by frozen waves, found no imaginary mode at its own wavevectors.", "The remaining notes are on the crystal's structure and ground state.", "The crystal lies 89 meV per atom above another structure of this formula, a measured one (COD 4121514) in space group Fm-3m."]}, "run_times": {"this_property": ["r²SCAN relaxation in a fixed cell, 6 runs (12 atoms, 420 k-points): from 5 s (3 steps) to 12 s (4 steps) on 16 vCPUs (AMD EPYC), summing to 44 s.", "r²SCAN DFPT Γ-point phonons with their ground state, 3 runs (12 atoms, 108 k-points): 9 to 12 s each on 16 vCPUs, summing to 32 s.", "Together these used 20 vCPU-minutes."]}}